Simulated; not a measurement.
{"formula": "Ca2Ru7O18", "space_group": "P-1", "property": "dielectric response", "method": {"name": "PBEsol+U (U = 3.5 eV on Ru) perturbation theory, at 0 K, in its magnetic order", "program": "dft", "known_error": "In our tests of PBEsol on magnetic insulators, nearly all with a U, the electronic permittivity was typically 17% above the measured one (17 crystals, whose mean errors ran from 5 to 40%), and the static one typically 15% off, mostly too high, and at worst by about 43% (19, many measured at room temperature), but no tested crystal had a moment on a 4d or 5d metal."}, "notes": ["The indices and the reflectance, at normal incidence, hold well below the gap and above the vibrations, and the polarisability is by Clausius and Mossotti's relation. A single permittivity is a mean over directions, and the single index and the reflectance follow from the mean electronic permittivity. The principal indices are listed lowest first, and the birefringence is their spread.", "Tensors have x along a and y in the plane of a and b, and a Born tensor is that of the atom at its site's listed position, with a row for each direction of the field. An element's sites are numbered in the structure's order.", "The listed frequencies are harmonic, at Γ and transverse, with each degenerate set given once. Stability away from Γ wasn't calculated.", "The remaining notes are on the crystal's structure and ground state.", "r²SCAN can choose the wrong magnetic order, or give one to a crystal that really has none."], "caution": "Some of these results are doubtful; see the notes after them.", "values": {"static_permittivity": 31.4, "electronic_permittivity": 13.8, "ionic_permittivity": 17.6, "refractive_index": 3.71, "principal_refractive_indices": [3.531, 3.754, 3.84], "birefringence": 0.309, "reflectance_below_the_gap": 0.331, "electronic_polarisability_Å3_per_formula_unit": 59.7, "static_permittivity_tensor": [[27.2, -2.5, -0.9], [-2.5, 38.2, -2.1], [-0.9, -2.1, 28.7]], "electronic_permittivity_tensor": [[14.3, -0.7, 0.3], [-0.7, 13.6, 0.7], [0.3, 0.7, 13.4]], "born_charges_e": [{"site": "Ca", "mean": 3.16, "tensor": [[2.8, -0.2, 0.57], [0.16, 2.73, 0.09], [0.62, 0.05, 3.95]]}, {"site": "Ru1", "mean": 5.51, "tensor": [[3.33, -1.03, -1.4], [-2.74, 5.19, 0.96], [-2.23, -3.67, 8.02]]}, {"site": "Ru2", "mean": 3.58, "tensor": [[3.18, -0.11, -0.12], [0.93, 3.71, 1.08], [-1.11, 0.03, 3.83]]}, {"site": "Ru3", "mean": 5.87, "tensor": [[5.76, -0.73, -0.53], [-0.31, 6.33, -0.01], [0.85, 0.71, 5.51]]}, {"site": "Ru4", "mean": 5.18, "tensor": [[5.82, 0.1, -1.76], [1.46, 6.17, -0.87], [-0.04, 0.92, 3.54]]}, {"site": "O1", "mean": -2.54, "tensor": [[-1.11, 0.28, 0.32], [0.35, -3.04, 1.13], [0.33, 2.82, -3.48]]}, {"site": "O2", "mean": -2.85, "tensor": [[-3.82, -0.85, -0.03], [-0.42, -1.48, -1.31], [-0.51, -1.05, -3.24]]}, {"site": "O3", "mean": -1.05, "tensor": [[-0.27, -0.14, -0.65], [-0.29, -1.0, -1.08], [-0.15, -0.68, -1.88]]}, {"site": "O4", "mean": -2.16, "tensor": [[-1.31, 0.83, -0.21], [0.37, -3.33, 0.63], [0.38, -0.11, -1.83]]}, {"site": "O5", "mean": -2.42, "tensor": [[-1.78, 0.61, 1.42], [0.74, -3.99, 1.71], [0.13, 0.59, -1.48]]}, {"site": "O6", "mean": -2.64, "tensor": [[-1.99, -0.02, 0.75], [-0.08, -1.65, -1.57], [0.8, -0.78, -4.29]]}, {"site": "O7", "mean": -1.81, "tensor": [[-1.93, -0.09, 0.52], [-1.04, -2.1, -0.25], [0.65, -0.48, -1.39]]}, {"site": "O8", "mean": -2.56, "tensor": [[-2.39, -1.01, -0.62], [-1.39, -2.76, 0.76], [-0.62, 0.05, -2.53]]}, {"site": "O9", "mean": -2.51, "tensor": [[-4.63, 1.85, 1.03], [0.89, -2.17, -0.78], [-0.22, -0.23, -0.73]]}], "infrared_active_frequencies_cm-1": [73, 86, 130, 157, 163, 173, 196, 215, 231, 233, 248, 276, 287, 297, 305, 308, 333, 357, 371, 389, 406, 439, 441, 471, 480, 486, 498, 504, 513, 523, 526, 549, 567, 636, 648, 664, 694, 731, 772], "permittivity_that_each_adds": [5.71, 2.45, 1.49, 0.26, 0.31, 0.31, 0.15, 0.18, 0.04, 0.17, 0.1, 0.05, 0.11, 0.03, 0.15, 0.1, 0.12, 0.25, 0.13, 0.51, 0.15, 0.11, 0.28, 0.18, 0.08, 0.47, 0.23, 0.25, 0.59, 0.43, 0.1, 0.18, 0.57, 0.65, 0.02, 0.45, 0.09, 0.08, 0.05], "other_optical_frequencies_cm-1": [76, 103, 123, 137, 148, 156, 171, 191, 199, 215, 222, 243, 247, 285, 291, 309, 319, 371, 380, 387, 397, 416, 430, 459, 485, 489, 511, 521, 535, 539, 563, 571, 593, 642, 661, 671, 711, 744, 774], "highest_polar_longitudinal_frequency_cm-1": 779}, "structure": {"cell": {"a": 6.553, "b": 6.988, "c": 7.615, "alpha": 92.17, "beta": 95.2, "gamma": 116.11}, "sites": [["Ca", "2i", 0.3226, 0.6753, 0.0679], ["Ru", "1a", 0, 0, 0], ["Ru", "2i", 0.1629, 0.3786, 0.6946], ["Ru", "2i", 0.2111, 0.8834, 0.689], ["Ru", "2i", 0.3837, 0.2826, 0.381], ["O", "2i", 0.0472, 0.2706, 0.9132], ["O", "2i", 0.0884, 0.1298, 0.2467], ["O", "2i", 0.0963, 0.7589, 0.4584], ["O", "2i", 0.1087, 0.6101, 0.7875], ["O", "2i", 0.2742, 0.1658, 0.6024], ["O", "2i", 0.2982, 0.0256, 0.9271], ["O", "2i", 0.319, 0.5164, 0.4814], ["O", "2i", 0.4841, 0.5402, 0.8131], ["O", "2i", 0.4889, 0.0822, 0.3194]], "relaxed_in": "r²SCAN", "starting_structure": "a guess, made by putting other elements into another crystal's structure, and relaxing or resizing it with learned potentials"}, "ground_state": {"method": "r²SCAN", "program": "dft", "energy_above_hull_meV_per_atom": 48, "magnetic_order": "antiferromagnetic"}, "notes_on_the_results": {"notes": ["In r²SCAN the gap is under 0.3 eV, so the crystal was relaxed again in PBEsol+U, with a U of 3.5 eV on Ru. These results are for that crystal, and the structure that is given is the one from which it began. The new cell is 0.6% smaller, and its gap on the k-mesh is 0.63 eV.", "The k-mesh may be coarse for the vibrations. It wasn't refined further, since a small error in their forces would change the static permittivity by under 4%.", "The least direct gap is only 0.61 eV in PBEsol+U, whose gaps are usually too narrow, so the electronic permittivity and the figures that grow with it may be too large. In our tests r²SCAN's ε∞ was 7% above measurement in GaAs, but 29% in Cu₂O, whose band edge has d states.", "Of the 17.6 that the ions add to the mean permittivity, 5.71 comes from the vibration at 73 cm⁻¹ (kinetic energy 89% Ca), 2.45 from that at 86 cm⁻¹ (88% Ca) and 1.49 from that at 130 cm⁻¹ (40% Ca, 33% Ru and 27% O). The polar vibrations' mean frequency, weighted by what each adds and taken over inverse squares, is 106 cm⁻¹.", "The lowest optical vibration's kinetic energy is 89% Ca, and the highest one's 96% O.", "With so narrow a gap the electronic permittivity can be far off.", "The structure's symmetry forbids piezoelectricity.", "A separate calculation in HSE06, on the structure that is given, gave a mean electronic permittivity of 9.74. HSE06 was usually the nearer to measurement in our tests on magnets, so this record's electronic permittivity and indices may be too high by more than its known error says. But with so narrow a gap HSE06's can be far off too.", "The remaining notes are on the crystal's structure and ground state.", "Against the structure on which the magnetic orders were first compared, the lowest one's relaxation strains the crystal by up to 1.5% and shifts atoms by up to 0.12 Å.", "Without a U, the gap in r²SCAN of a compound with moments on an open d shell can be several times too narrow.", "The ground state leaves out spin–orbit coupling, which is strong on Ru, and can change or remove the moments, and with them the order and any gap."]}, "run_times": {"this_property": ["PBEsol+U single point, 4 runs (54 atoms, spin-polarised): from 29 s (18 k-points) to 51 s (96 k-points) on 16 vCPUs, summing to 2.3 min.", "PBEsol+U search for the lowest filling of the orbitals (54 atoms, 8 k-points, spin-polarised, light settings): 51 s on 16 vCPUs (Intel Xeon).", "PBEsol+U relaxation (54 atoms, 36 k-points, spin-polarised, 7 steps): 52 s on 16 vCPUs (AMD EPYC).", "PBEsol+U single point with band energies, 3 runs (54 atoms, 72 k-points, spin-polarised): from 1.8 min (bands at 24 k-points) to 2.3 min (bands at 15 k-points) on 16 vCPUs, summing to 6.1 min.", "PBEsol+U DFPT Γ-point phonons, permittivity and Born charges with their ground state (54 atoms, 72 k-points, further k-points of its own for the field's response, spin-polarised): 45 min on 16 vCPUs (AMD EPYC).", "Together these used 15 vCPU-hours."]}}